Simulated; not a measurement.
{"subject": "Diffusion of one Mo adatom at a B step (with a triangular microfacet) of Cu(111)", "series": ["Adatoms at a B step (with a triangular microfacet) of Cu(111), in which the adatom changes", "Mo adatoms at a B step (with a triangular microfacet) of metals' close-packed faces, in which the substrate's metal changes"], "substrate": "The cell has Cu₉₆ and one adatom, in 10.07 × 11.81 Å at 90°, and is 24.2 Å high. It was cut from the fcc crystal (a = 3.561 Å in r²SCAN+rVV10), with close-packed rows along x, and its lowest 48 atoms are held. The slab is the vicinal (3 3 2) face, whose straight steps have no kinks and lie only five or six rows apart. The clean slab was relaxed in each semilocal method, also from one random shake, which found nothing lower by over 0.02 eV. No other reconstruction was tried, whatever the real face does.", "method": {"r²SCAN+rVV10": "Plane-wave PAW in the DFT code, with a cutoff of 450 eV (the middle of a smooth one), 3 × 3 k-points centred on Γ, Gaussian smearing of 0.15 eV extrapolated to zero, and a dipole correction. Spin is collinear, with a free moment. Each site and saddle is converged to 0.03 eV/Å on DFT's own forces, and each saddle's DFT curvature along its path is negative or nearly zero, unless a doubt says otherwise. Forces had an SCF tolerance of 1e-6 eV an atom, which is looser than the default. Each energy had the default, and the program's search for lower electronic states. Its search took in a site that another search had found, and that proved lower in this method.", "PBEsol": "Converged in the same way at its own lattice constant (+0.1%), with a cutoff of 420 eV. r²SCAN+rVV10's points didn't give its barriers, so it had a search of its own, from those paths.", "RPBE": "Converged in the same way at its own lattice constant (+3.2%), with a cutoff of 420 eV. r²SCAN+rVV10's points didn't give its barriers, so it had a search of its own, from those paths.", "search": "The learned potential PET-MAD-S v1.6.0 and then PET-OMat-S v1.0.0, corrected to this case's 44 r²SCAN+rVV10 points, proposed the structures. From 17 unlike places it found 5 sites and traced 3 paths between sites, and 1 exchange with one surface atom, of which DFT followed the lowest if it came within about 0.6 eV of the hops. Every energy here is DFT's, but which sites a saddle joins, and the stability of each point in other directions, rest on that corrected potential.", "left_out": "The energies have no zero-point or thermal part, and no spin–orbit coupling. The cell is neutral, and the surface has no defects but those named."}, "known_errors": ["Against 5 measured barriers along steps, r²SCAN+rVV10's median error is 35% (0.27 eV), and against 10 measured Ehrlich–Schwoebel barriers it is 0.15 eV (120% of their mean size), with 0.68 eV the worst. PBEsol's are 39% and 136%, and RPBE's 30% and 98%. Always guessing the median measured value would err by 18% and 0.05 eV (44%), so both miss our marks. It was noticed afterwards that one measured descent probably counts from a trap at the step's brink. Counted so, r²SCAN+rVV10's median error falls to 0.10 eV (85%), which still misses. Real steps have kinks, at which descent can be easier. On flat faces, mostly of metals, r²SCAN+rVV10's barriers have a median error of 26% against 87 measurements, which misses our mark of 20%.", "Against 26 measured adsorption energies of metal atoms, nearly all on metals, r²SCAN+rVV10's median error is 26% (0.53 eV; always guessing the measured median gives 15%), and it binds too strongly in 21. That misses our mark of 10%.", "A harder search from other starts, begun on another potential, was made for 7 random cases of this sort (1 slower one had not ended, and may do worse). It changed none of 27 barriers by over 0.03 eV, and 1 more had a value in only one of the searches. Rearranged structures are only met by chance, and it met one over 0.1 eV below the usual search's lowest in none of those cases.", "In 4 random cases at steps, one more layer with a finer k-mesh and more vacuum changed barriers by a mean of 0.02 eV (4% of their mean size) and at most 0.05 eV, and adsorption energies by a mean of 0.01 eV (1% or less of their mean size) and at most 0.01 eV. It changed one case's Ehrlich–Schwoebel barriers by more, from +0.09 to -0.06 eV by a hop, and from -0.07 to -0.16 by exchange. Wider terraces weren't tried. "], "meanings": "An adsorption energy is from the clean slab and the free atom, and is negative where the atom binds. The terrace's hop runs along the step, between the first and second rows behind the edge's own. A barrier for descending counts from the lowest site at the brink, or from the terrace's if the brink has none. An Ehrlich–Schwoebel barrier is the descent's saddle less that of the terrace's hop. In an exchange the adatom takes the place of an atom of the edge, and pushes it out to the step's foot. Exchange on the terrace and along the foot isn't covered, though on some (100) faces it is the terrace's easier move.", "doubts": ["Some of these results are doubtful; see the notes after them."], "energies_eV": {"barrier for hopping on the terrace": {"r²SCAN+rVV10": 0.014, "PBEsol": 0.023, "RPBE": 0.012}, "barrier for hopping along the step's foot": {"r²SCAN+rVV10": 0.21, "PBEsol": 0.252, "RPBE": 0.209}, "barrier for descending by a hop": {"r²SCAN+rVV10": 0.58, "PBEsol": 0.712, "RPBE": 0.531}, "Ehrlich–Schwoebel barrier, by a hop": {"r²SCAN+rVV10": 0.588, "PBEsol": 0.71, "RPBE": 0.515}, "barrier for descending by exchange": {"r²SCAN+rVV10": 0.169, "PBEsol": 0.059, "RPBE": 0.097}, "Ehrlich–Schwoebel barrier, by exchange": {"r²SCAN+rVV10": 0.178, "PBEsol": 0.056, "RPBE": 0.08}, "energy at the step's foot, from the terrace": {"r²SCAN+rVV10": -0.81, "PBEsol": -1.0, "RPBE": -0.723}, "adsorption energy at the step's foot": {"r²SCAN+rVV10": -3.328, "PBEsol": -3.891, "RPBE": -2.737}, "adsorption energy in the rearranged structure": {"r²SCAN+rVV10": -3.507}}, "agreement_between_methods": ["The barrier for hopping along the step's foot spans 0.043 eV among these 3 methods, or 19% of their mean size.", "The adsorption energy at the step's foot spans 1.154 eV among these 3 methods, or 35% of their mean size.", "Of descent by a hop and descent by exchange, descent by exchange is lower in r²SCAN+rVV10, PBEsol and RPBE.", "They agree on the sign of each energy that more than one of them gives."], "rates_per_second": {"about": "At 25, 100, 250 and 400 °C, for crossing one copy of that saddle from the site that its barrier counts from, by transition-state theory with no tunnelling or recrossing. Every method takes r²SCAN+rVV10's prefactors, which treat the adatom alone, on a held slab, as a quantum harmonic oscillator. The prefactors haven't been checked against measurements, and an error of 0.1 eV in a barrier changes a rate 49-fold at 25 °C and 5.6-fold at 400 °C.", "hopping on the terrace": {"prefactor": "8.6e11, 8.6e11, 8.6e11, 8.6e11 (from vibrations of 0.9, 2.0 and 4.1 THz at the site, and 2.2 and 4.2 THz across the saddle)", "note": "The barrier is under 3 kT from 25 °C in r²SCAN+rVV10, PBEsol and RPBE. The motion is then no longer by separate hops, and the rate is only a scale.", "r²SCAN+rVV10": "5.0e11, 5.5e11, 6.3e11, 6.7e11", "PBEsol": "3.5e11, 4.2e11, 5.1e11, 5.8e11", "RPBE": "5.4e11, 5.9e11, 6.6e11, 7.0e11", "fastest_over_slowest": "1.5, 1.4, 1.3, 1.2"}, "hopping along the step's foot": {"prefactor": "1.6e12, 1.6e12, 1.6e12, 1.6e12 (from vibrations of 2.0, 3.3 and 4.0 THz at the site, and 3.7 and 4.2 THz across the saddle)", "r²SCAN+rVV10": "4.6e8, 2.4e9, 1.6e10, 4.4e10", "PBEsol": "9.0e7, 6.5e8, 6.1e9, 2.1e10", "RPBE": "4.8e8, 2.5e9, 1.6e10, 4.5e10", "fastest_over_slowest": "5.3, 3.8, 2.6, 2.1"}, "descending by a hop": {"prefactor": "1.4e12, 1.4e12, 1.4e12, 1.4e12 (from vibrations of 1.3, 1.9 and 4.1 THz at the site, and 2.0 and 3.7 THz across the saddle)", "r²SCAN+rVV10": "2.1e2, 2.0e4, 3.5e6, 6.2e7", "PBEsol": "1.3e0, 3.3e2, 1.9e5, 6.3e6", "RPBE": "1.4e3, 9.1e4, 1.0e7, 1.4e8", "fastest_over_slowest": "1.1e3, 2.8e2, 55, 23"}, "descending by exchange": {"prefactor": "8.6e11, 8.6e11, 8.6e11, 8.6e11 (assumed to be that for hopping on the terrace, so these rates may be tenfold off or more)", "note": "The barrier is under 3 kT from 25 °C in PBEsol, and from 250 °C in RPBE, and from 400 °C in r²SCAN+rVV10. The motion is then no longer by separate hops, and the rate is only a scale.", "r²SCAN+rVV10": "1.2e9, 4.5e9, 2.0e10, 4.7e10", "PBEsol": "8.6e10, 1.4e11, 2.3e11, 3.1e11", "RPBE": "2.0e10, 4.2e10, 1.0e11, 1.6e11", "fastest_over_slowest": "72, 31, 11, 6.7"}}, "sites_and_saddles_in_r²SCAN+rVV10": {"terrace site": {"nearest_neighbours_A": "2 Cu at 2.54, 1 Cu at 2.72", "distance_beyond_the_edge's_row_A": -3.95, "height_over_the_edge's_row_A": 2.16, "most_displaced_atom_of_the_slab": "Cu, by 0.08 Å", "adatom's_Bader_charge_e": 0.41, "adatom's_Hirshfeld_moment_muB": 4.22, "cell's_moment_muB": 4.52, "change_in_the_work_function_eV": -0.6, "atoms_around_the_adatom_A": "Mo 0.00 0.00 0.00; Cu 1.31 0.03 -2.17; Cu -1.31 0.03 -2.17; Cu 0.00 2.13 -1.69; Cu 0.00 -2.08 -2.41; Cu 2.51 2.14 -1.71; Cu -2.52 2.14 -1.71; Cu 2.52 -2.11 -2.47; Cu -2.52 -2.11 -2.47; Cu 0.00 1.11 -4.01"}, "saddle on the terrace": {"energy_over_the_terrace_site_eV": 0.014, "nearest_neighbours_A": "1 Cu at 2.51, 1 Cu at 2.53, 1 Cu at 2.90, 1 Cu at 2.93", "distance_beyond_the_edge's_row_A": -3.25, "height_over_the_edge's_row_A": 2.15, "most_displaced_atom_of_the_slab": "Cu, by 0.10 Å", "adatom's_Bader_charge_e": 0.41, "adatom's_Hirshfeld_moment_muB": 4.22, "cell's_moment_muB": 4.52, "change_in_the_work_function_eV": -0.6, "adatom's_rough_share_of_the_motion_along_the_path": 0.98, "atoms_around_the_adatom_A": "Mo 0.00 0.00 0.00; Cu -0.68 -0.71 -2.32; Cu 0.66 1.52 -1.91; Cu 1.84 -0.66 -2.14; Cu -1.86 1.42 -1.77; Cu 0.61 -2.81 -2.57; Cu -3.17 -0.67 -2.20; Cu 3.14 1.46 -1.83; Cu -0.64 3.56 -1.54; Cu 0.61 0.42 -4.12"}, "site at the brink": {"energy_over_the_terrace_site_eV": 0.023, "nearest_neighbours_A": "1 Cu at 2.55, 1 Cu at 2.56, 1 Cu at 2.65", "distance_beyond_the_edge's_row_A": -1.6, "height_over_the_edge's_row_A": 2.14, "most_displaced_atom_of_the_slab": "Cu, by 0.07 Å", "adatom's_Bader_charge_e": 0.39, "adatom's_Hirshfeld_moment_muB": 4.24, "cell's_moment_muB": 4.45, "change_in_the_work_function_eV": -0.62, "atoms_around_the_adatom_A": "Mo 0.00 0.00 0.00; Cu 1.29 -0.17 -2.19; Cu -1.31 -0.17 -2.19; Cu -0.01 1.94 -1.81; Cu -0.01 -2.27 -2.46; Cu 2.49 1.93 -1.80; Cu -2.51 1.93 -1.80; Cu -0.01 0.97 -4.05"}, "saddle of the descent by a hop": {"energy_over_the_terrace_site_eV": 0.602, "nearest_neighbours_A": "2 Cu at 2.54", "distance_beyond_the_edge's_row_A": 1.02, "height_over_the_edge's_row_A": 1.91, "most_displaced_atom_of_the_slab": "Cu, by 0.04 Å", "adatom's_Bader_charge_e": 0.34, "adatom's_Hirshfeld_moment_muB": 4.65, "cell's_moment_muB": 4.8, "change_in_the_work_function_eV": -0.6, "adatom's_rough_share_of_the_motion_along_the_path": 0.94, "atoms_around_the_adatom_A": "Mo 0.00 0.00 0.00; Cu -1.29 -0.68 -2.08; Cu 1.30 -0.68 -2.08; Cu 0.00 -2.77 -2.34; Cu 0.00 0.52 -3.81; Cu -3.77 -0.67 -2.06; Cu 3.78 -0.67 -2.06"}, "saddle of the descent by exchange": {"energy_over_the_terrace_site_eV": 0.192, "nearest_neighbours_A": "1 Cu at 2.49, 2 Cu at 2.57", "distance_beyond_the_edge's_row_A": -0.85, "height_over_the_edge's_row_A": 1.86, "most_displaced_atom_of_the_slab": "Cu, by 0.71 Å", "adatom's_Bader_charge_e": 0.38, "adatom's_Hirshfeld_moment_muB": 3.92, "cell's_moment_muB": 4.12, "change_in_the_work_function_eV": -0.5, "adatom's_rough_share_of_the_motion_along_the_path": 0.21, "atoms_around_the_adatom_A": "Mo 0.00 0.00 0.00; Cu 0.00 1.87 -1.64; Cu 1.26 -0.99 -2.00; Cu -1.27 -0.99 -2.00; Cu 2.38 1.14 -1.62; Cu -2.39 1.14 -1.62; Cu 0.00 0.22 -3.81; Cu 0.00 -3.09 -2.34"}, "site at the step's foot": {"energy_over_the_terrace_site_eV": -0.81, "nearest_neighbours_A": "1 Cu at 2.59, 1 Cu at 2.61, 1 Cu at 2.63, 1 Cu at 2.66, 1 Cu at 2.69", "distance_beyond_the_edge's_row_A": 2.36, "height_over_the_edge's_row_A": 0.17, "most_displaced_atom_of_the_slab": "Cu, by 0.06 Å", "adatom's_Bader_charge_e": 0.45, "adatom's_Hirshfeld_moment_muB": 3.74, "cell's_moment_muB": 4.32, "change_in_the_work_function_eV": -0.24, "atoms_around_the_adatom_A": "Mo 0.00 0.00 0.00; Cu 1.24 1.05 -2.02; Cu -1.32 1.04 -2.00; Cu -0.04 -1.13 -2.37; Cu 1.21 -2.31 -0.54; Cu -1.29 -2.30 -0.54; Cu -0.05 3.12 -1.58; Cu 2.47 -1.10 -2.29; Cu -2.56 -1.10 -2.30"}, "saddle along the step's foot": {"energy_over_the_terrace_site_eV": -0.6, "nearest_neighbours_A": "1 Cu at 2.44, 1 Cu at 2.49, 2 Cu at 2.80", "distance_beyond_the_edge's_row_A": 2.31, "height_over_the_edge's_row_A": 0.16, "most_displaced_atom_of_the_slab": "Cu, by 0.22 Å", "adatom's_Bader_charge_e": 0.47, "adatom's_Hirshfeld_moment_muB": 3.76, "cell's_moment_muB": 4.3, "change_in_the_work_function_eV": -0.24, "adatom's_rough_share_of_the_motion_along_the_path": 0.91, "atoms_around_the_adatom_A": "Mo 0.00 0.00 0.00; Cu 0.00 1.17 -2.14; Cu 0.00 -2.43 -0.52; Cu -1.24 -1.06 -2.27; Cu 1.24 -1.06 -2.27; Cu -2.49 1.05 -1.90; Cu 2.49 1.05 -1.90; Cu -2.47 -2.22 -0.52; Cu 2.47 -2.22 -0.52; Cu -1.27 3.19 -1.59; Cu 1.27 3.19 -1.59"}, "rearranged structure": {"energy_over_the_terrace_site_eV": -0.989, "nearest_neighbours_A": "1 Cu at 2.59, 2 Cu at 2.60, 1 Cu at 2.61, 1 Cu at 2.64, 2 Cu at 2.65, 1 Cu at 2.66", "distance_beyond_the_edge's_row_A": 0.19, "height_over_the_edge's_row_A": 0.23, "most_displaced_atom_of_the_slab": "Cu, by 2.73 Å, with its neighbours 1 Cu at 2.36, 1 Cu at 2.42, 1 Cu at 2.46, 1 Cu at 2.52, 1 Mo at 2.61 Å", "adatom's_Bader_charge_e": 0.5, "adatom's_Hirshfeld_moment_muB": 2.83, "cell's_moment_muB": 3.66, "change_in_the_work_function_eV": -0.09, "atoms_around_the_adatom_A": "Mo 0.00 0.00 0.00; Cu 2.57 -0.16 -0.26; Cu -2.59 -0.15 -0.20; Cu 1.26 1.04 -2.02; Cu -1.58 2.07 0.10; Cu -1.29 1.03 -2.06; Cu 1.25 -2.27 -0.54; Cu -1.28 -2.25 -0.54; Cu -0.02 -1.13 -2.42; Cu -0.04 3.14 -1.57; Cu 2.49 -1.15 -2.45; Cu -2.54 -1.14 -2.44"}}, "clean_surface": {"work_function_eV": {"r²SCAN+rVV10": 4.74, "PBEsol": 4.77, "RPBE": 4.43}}, "free_atom": {"moment_muB": {"r²SCAN+rVV10": 6.0, "PBEsol": 6.0, "RPBE": 6.0}}, "notes_on_the_results": {"doubts": ["The search met a structure in which the atom has gone beneath the surface, or displaced or reacted with its atoms, and which is 0.18 eV lower in r²SCAN+rVV10, 0.50 eV lower in PBEsol and 0.40 eV lower in RPBE. So any barriers are those of a metastable adatom. In r²SCAN+rVV10 that structure is the exchange's end."]}, "run_times": ["r²SCAN+rVV10 relaxation of a bulk metal in the DFT code (1 atoms): 8 s on 8 vCPUs (AMD EPYC).", "r²SCAN+rVV10 relaxation of a clean slab (96 atoms): 491 s on 16 vCPUs (AMD EPYC).", "search for sites and paths on the learned potential PET-MAD-S v1.6.0 (97 atoms): 1,013 s on 8 vCPUs (AMD EPYC).", "r²SCAN+rVV10 single points that steer the search in the DFT code, 12 runs (97 atoms): 197 to 393 s each on 16 vCPUs (AMD EPYC, Intel Xeon).", "search for sites and paths on the learned potential PET-OMat-S v1.0.0, corrected to the DFT points so far, 20 runs (97 atoms): 132 to 487 s each on 8 vCPUs (AMD EPYC, Intel Xeon).", "r²SCAN+rVV10 points that settle a minimum, and its search for lower states, in the DFT code, 5 runs (97 atoms): 416 to 808 s each on 16 vCPUs (AMD EPYC, Intel Xeon).", "r²SCAN+rVV10 points that settle a saddle, and its search for lower states, in the DFT code, 4 runs (97 atoms): 624 to 1,019 s each on 16 vCPUs (AMD EPYC, Intel Xeon).", "r²SCAN+rVV10 single point of a clean slab, with the search for lower states, in the DFT code (96 atoms): 538 s on 16 vCPUs (AMD EPYC).", "r²SCAN+rVV10 states of a free atom in the DFT code (1 atoms): 25 s on 8 vCPUs (AMD EPYC).", "r²SCAN+rVV10 single points for the adatom's vibrations in the DFT code, 6 runs (97 atoms): 665 to 1,377 s each on 16 vCPUs (AMD EPYC, Intel Xeon).", "PBEsol relaxation of a bulk metal in the DFT code (1 atoms): 7 s on 8 vCPUs (AMD EPYC).", "PBEsol relaxation of a clean slab, 2 runs (96 atoms): 31 to 380 s each on 16 vCPUs (AMD EPYC).", "PBEsol single point of a clean slab, with the search for lower states, in the DFT code (96 atoms): 314 s on 16 vCPUs (AMD EPYC).", "PBEsol states of a free atom in the DFT code (1 atoms): 10 s on 8 vCPUs (AMD EPYC).", "PBEsol points that settle a saddle, and its search for lower states, in the DFT code, 5 runs (97 atoms): 479 to 972 s each on 16 vCPUs (AMD EPYC, Intel Xeon).", "PBEsol points that settle a minimum, and its search for lower states, in the DFT code, 7 runs (97 atoms): 292 to 2,034 s each on 16 vCPUs (AMD EPYC, AMD EPYC 9755, Intel Xeon).", "PBEsol single points that steer the search in the DFT code, 7 runs (97 atoms): 78 to 223 s each on 16 vCPUs (AMD EPYC, Intel Xeon).", "RPBE relaxation of a bulk metal in the DFT code (1 atoms): 6 s on 8 vCPUs (AMD EPYC).", "RPBE relaxation of a clean slab, 2 runs (96 atoms): 41 to 372 s each on 16 vCPUs (AMD EPYC).", "RPBE single point of a clean slab, with the search for lower states, in the DFT code (96 atoms): 398 s on 16 vCPUs (AMD EPYC).", "RPBE states of a free atom in the DFT code (1 atoms): 9 s on 8 vCPUs (AMD EPYC).", "RPBE points that settle a saddle, and its search for lower states, in the DFT code, 4 runs (97 atoms): 411 to 1,140 s each on 16 vCPUs (AMD EPYC, Intel Xeon).", "RPBE points that settle a minimum, and its search for lower states, in the DFT code, 7 runs (97 atoms): 343 to 2,142 s each on 16 vCPUs (AMD EPYC, Intel Xeon).", "RPBE single points that steer the search in the DFT code, 7 runs (97 atoms): 107 to 268 s each on 16 vCPUs (AMD EPYC, Intel Xeon).", "r²SCAN+rVV10 points that settle a minimum, and its search for lower states, in the DFT code (97 atoms): 45 s on one H100."]}